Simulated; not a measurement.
{"formula": "PdSCl2", "space_group": "P-1", "property": "band gap", "method": {"name": "HSE06, without phonons or spin–orbit coupling, but for the values that name the coupling", "program": "dft", "known_error": "We have no test on such crystals, and in our tests on nine compounds of Pd, Pt or Ir without moments, none an oxide, fluoride or chloride, HSE06 missed the measured gap by 0.3 eV on average, either way."}, "notes": ["If this gap lies between the filled and the empty d levels of Pd, excitations within that shell can absorb light far below it.", "HSE06's band edges were sought on its k-mesh, at points where the ground state's bands lie at or near their edges, and where its own levels pointed to a narrower gap. So a place that symmetry doesn't fix is usually taken from those bands, and is only rough.", "Coordinates of k are in the reciprocal axes of the conventional cell."], "values": {"band_gap_eV": 2.55, "gap_type": "indirect", "valence_top_at": "zone-boundary point k = (0.5, 0.5, 0.5)", "conduction_bottom_at": "near k = (0.19, −0.28, 0.16)", "least_direct_gap_eV": 2.62, "least_direct_gap_at": "near k = (0.19, −0.28, 0.16)", "band_gap_with_spin_orbit_eV": 2.54}, "structure": {"cell": {"a": 3.979, "b": 6.421, "c": 7.63, "alpha": 69.77, "beta": 79.67, "gamma": 78.66}, "sites": [["Pd", "2i", 0.2542, 0.2553, -0.0001], ["S", "2i", 0.1274, 0.4838, 0.1798], ["Cl", "2i", 0.1556, 0.693, 0.5803], ["Cl", "2i", 0.3871, 0.0348, 0.7935]], "relaxed_in": "r²SCAN+rVV10", "starting_structure": "a calculated one, made by putting other elements into a structure from the Materials Project or the Crystallography Open Database and relaxing it with the learned potential PET-OMat"}, "ground_state": {"method": "r²SCAN+rVV10", "program": "dft", "energy_above_hull_meV_per_atom": 14, "band_gap_eV": 1.58, "magnetic_order": "none"}, "notes_on_the_results": {"notes": ["The gap with spin–orbit coupling is HSE06's, less the 0.01 eV that the coupling takes from the gap in r²SCAN on this structure."]}, "run_times": {"this_property": ["HSE06 single point with band energies (8 atoms, 64 k-points, bands at 7 k-points): 28 s on 16 vCPUs (Intel Xeon).", "r²SCAN single point (8 atoms, 60 k-points): 11 s on 4 vCPUs (Intel Xeon).", "r²SCAN single point (8 atoms, 240 k-points): 9 s on 16 vCPUs (Intel Xeon).", "r²SCAN single point with band energies (8 atoms, 60 k-points, bands at 216 k-points): 4 s on 16 vCPUs (AMD EPYC).", "r²SCAN single point with band energies, 2 runs (8 atoms, 60 k-points): 9 s (bands at 45 k-points) and 18 s (bands at 99 k-points) on 4 vCPUs (Intel Xeon).", "r²SCAN+SOC single point with band energies (8 atoms, 60 k-points, with a search for the band edges over many further k-points): 22 s on 16 vCPUs (Intel Xeon).", "Together these used 19 vCPU-minutes.", "Of these, the runs added for a study of the band edges with spin–orbit coupling (methods run: r²SCAN, r²SCAN+SOC) used 12 vCPU-minutes.", "A calculation may also rest on runs that weren't added for it."]}}